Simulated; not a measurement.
{"formula": "CaMg3Si4O12", "space_group": "C2", "property": "effective masses", "method": {"name": "r²SCAN without spin–orbit coupling or phonons, as the bare bands' conductivity masses, averaged over each edge's carriers at 300 K", "program": "The DFT code and BoltzTraP2 26.3.1", "known_error": "We have no test on bands as narrow as its holes', whose masses depend strongly on the functional, and whose real carriers often hop as small polarons, while in our tests the electrons' masses of 12 semiconductors were 8% off HSE06's."}, "notes": ["A carrier's mass is the harmonic mean over directions.", "The distance to the next band is the least at one k-point, among the states within 0.1 eV of the edge.", "Coordinates of k are in the reciprocal axes of the conventional cell.", "The remaining notes are on the crystal's structure and ground state.", "The gap in r²SCAN is typically 20 to 30% too narrow, by our tests."], "structure": {"cell": {"a": 9.721, "b": 8.889, "c": 5.247, "beta": 107.2}, "sites": [["Ca", "2a", 0, 0.0005, 0], ["Mg", "2a", 0, 0.6086, 0], ["Mg", "2b", 0, 0.447, 0.5], ["Mg", "2b", 0, 0.7966, 0.5], ["Si", "4c", 0.2068, 0.2908, 1.0033], ["Si", "4c", 0.2103, 0.1064, 0.5109], ["O", "4c", 0.1157, 0.6105, 0.3944], ["O", "4c", 0.1199, 0.7896, 0.8969], ["O", "4c", 0.1231, 0.4432, 0.8887], ["O", "4c", 0.1388, 0.9467, 0.4226], ["O", "4c", 0.1476, 0.2179, 0.2443], ["O", "4c", 0.1495, 0.1699, 0.7521]], "relaxed_in": "r²SCAN", "starting_structure": "a calculated one from the Materials Project"}, "values": {"electron_mass_mₑ": 0.47, "electron_masses_by_direction_mₑ": {"along c": 0.45, "along b": 0.48, "normal to the bc plane": 0.49}, "electron_density_of_states_mass_mₑ": 0.47, "effective_density_of_conduction_states_at_300_K_per_cm3": 8e+18, "conduction_bottom_at": "Γ", "distance_to_the_next_conduction_band_eV": 2.34, "hole_mass_mₑ": 4.8, "hole_masses_by_direction_mₑ": {"at 13° from [10−1]": 2.0, "at 21° from [101]": 10, "along b": 37}, "hole_density_of_states_mass_mₑ": 9.9, "effective_density_of_valence_states_at_300_K_per_cm3": 7.8e+20, "valence_top_at": "near k = (0, 0.38, 0)", "distance_to_the_next_valence_band_eV": 0.04}, "ground_state": {"method": "r²SCAN", "program": "dft", "energy_above_hull_meV_per_atom": 16, "magnetic_order": "none"}, "notes_on_the_results": {"notes": ["The valence band comes within 0.02 eV of its top at Γ too."]}, "run_times": {"this_property": ["r²SCAN single point with band energies, 5 runs (20 atoms, 45 k-points): from 14 s (bands at 84 k-points) to 25 s (bands at 320 k-points) on 16 vCPUs (AMD EPYC), summing to 1.7 min.", "r²SCAN single point with band energies (20 atoms, 45 k-points, bands at 1 k-point): 12 s on 4 vCPUs (AMD EPYC).", "BoltzTraP2, band interpolation and Boltzmann transport (20 atoms, 5 bands, 611 irreducible k-points): 10 s on 4 vCPUs (AMD EPYC).", "Together these used 28 vCPU-minutes."]}}